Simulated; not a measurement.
{"formula": "V12WAl3", "space_group": "Pmmm", "property": "orbital make-up of the electronic states", "method": {"name": "r²SCAN, with Löwdin's projections of the states", "program": "our DFT code", "known_error": "In our tests on 61 crystals, our DFT code and VASP agreed within 0.05 eV on a centre and 1 point on a share nine times in ten, but another choice of orbitals often changes a share by 10 to 60% of itself, and typically moves a centre by 0.1 eV, or by 0.3 for an early metal's d and 0.7 for a metal's p."}, "notes": ["Our DFT code projects the states on free atoms' orbitals, made orthogonal by Löwdin's method, and our own script averages over energy, so counts and shares are approximate.", "A shell's centre is the mean energy of the middle 80% of its filled states, over all its element's atoms, and its marks are the means around their 10% and 90% points. Its count includes its share of the bonds, so a formally empty shell has one too.", "Energies are from the Fermi level, and states are counted down to −17 eV. A shell may have gaps between its marks, so its centre is a mean and needn't be a level. Weight in a distant band can pull a mark far out, and the centre too.", "Densities of states are of both spins, and are converged to about 5%, except beside narrow peaks and in dips. Those at the Fermi level are averaged over about 0.1 eV, so beside a steep edge they take in its tail.", "The rest of the states lies in shells that aren't named, such as most elements' outer s, or in no orbital, as between the atoms. Most metals' empty p shells aren't projected on, so their neighbours' counts and shares take in part of that weight.", "These states are calculated without spin–orbit coupling, which would split W 5d."], "caution": "The crystal's structure or ground state is in some doubt; see the notes after the results.", "structure": {"cell": {"a": 4.777, "b": 4.844, "c": 9.524}, "sites": [["V", "2i", 0.253, 0, 0], ["V", "2j", 0.2634, 0, 0.5], ["V", "2r", 0, 0.5, 0.1269], ["V", "2r", 0, 0.5, 0.3761], ["V", "4v", 0.5, 0.2524, 0.2501], ["W", "1f", 0.5, 0.5, 0], ["Al", "1h", 0.5, 0.5, 0.5], ["Al", "2q", 0, 0, 0.251]], "relaxed_in": "r²SCAN", "starting_structure": "a calculated one from the Alexandria database"}, "values": {"filled_shells": {"V 3d": {"electrons_per_atom": 4.0, "centre_eV": -1.44, "lower_mark_eV": -3.3, "upper_mark_eV": -0.3}, "W 5d": {"electrons_per_atom": 5.1, "centre_eV": -2.31, "lower_mark_eV": -3.6, "upper_mark_eV": -0.7}, "Al 3p": {"electrons_per_atom": 2.6, "centre_eV": -2.61, "lower_mark_eV": -4.6, "upper_mark_eV": -0.9}}, "states_at_the_fermi_level_per_eV_per_atom": 1.19, "mean_states_per_eV_per_atom_in_ranges_from_the_fermi_level": {"−1.5 to 0 eV": 1.35, "−0.3 to 0 eV": 1.29, "0 to 0.3 eV": 1.04, "0 to 1.5 eV": 0.79}, "shares_at_the_fermi_level_percent": {"V 3d": 86, "Al 3p": 3, "W 5d": 2, "the rest": 9}, "states_at_the_fermi_level_per_eV_per_atom_of_its_element": {"V 3d": 1.37, "W 5d": 0.29, "Al 3p": 0.22}}, "ground_state": {"method": "r²SCAN", "program": "our DFT code", "energy_above_hull_meV_per_atom": 84, "magnetic_order": "antiferromagnetic", "kind_of_order_is_decided_in_this_method": false}, "notes_on_the_results": {"notes": ["Within 1.5 eV of the Fermi level the density of states, per eV and atom and averaged over about 0.1 eV, is highest (1.54) at −1.30 eV. It stays above half of that from −2.23 to +0.28 eV, which reaches beyond those 1.5 eV. Within 1.5 eV of the Fermi level it is lowest (0.62) at +0.55 eV.", "The remaining notes are on the crystal's structure and ground state.", "The magnetic order is undecided, since the lowest states are too close to rank with confidence. Only some starts reach its moments, and DFT often gives such a metal moments that the real one lacks, so this one's may not be real."]}, "run_times": {"this_property": ["Our DFT code, r²SCAN single point with density of states (32 atoms, 6×6×6 k-mesh, 10×10×10 k-mesh for the density of states, spin-polarised): 10 min on 16 vCPUs (AMD EPYC)."]}}